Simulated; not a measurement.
{"material": "amorphous Ge₃₇S₅₀Se₁₃", "nominal_atomic_percent": {"Ge": 37.0, "S": 50.0, "Se": 13.0}, "how_its_cells_were_made": "A learned potential (a NEP) cooled 6 melts of about 100 atoms (starting temperature 1200 K) at 0.7 K/ps, under 0.3 GPa, and another, PET-MAD, annealed them. VASP, in r²SCAN+rVV10 without spin, then relaxed each glass's atoms and volume at 0 K. The melts were cooled under a load, which was chosen to bring six trial glasses near their measured densities. So fast a quench leaves more disorder than a real glass has, and the composition may really crystallise or unmix.", "cell": "Number 6 of 6. One cell's values scatter about the glass's.", "atoms_in_the_cell": {"Ge": 37, "S": 50, "Se": 13}, "structure": {"method": "A learned potential's quench, last relaxed in r²SCAN+rVV10 by our DFT code.", "cubic_cell_side_angstrom": 13.823, "positions_angstrom": {"Ge": [[11.16, 11.53, 1.79], [9.98, 2.17, 6.82], [6.98, 5.52, 3.31], [9.51, 12.06, 7.59], [0.21, 7.08, 13.51], [2.92, 11.61, 4.98], [9.18, 12.48, 11.09], [6.77, 8.96, 8.74], [12.31, 1.57, 11.08], [6.67, 11.72, 13.23], [7.86, 10.48, 2.4], [1.76, 3.05, 1.47], [7.04, 3.01, 8.11], [8.52, 2.42, 3.26], [0.02, 3.88, 9.18], [2.14, 6.41, 10.94], [7.86, 4.15, 0.27], [3.25, 13.15, 7.51], [9.3, 8.15, 8.4], [4.46, 10.79, 2.06], [13.01, 0.96, 0.62], [11.46, 9.5, 5.62], [3.55, 2.42, 6.35], [0.33, 5.13, 6.11], [3.74, 11.97, 11.19], [8.07, 8.33, 5.26], [10.54, 13.2, 4.97], [12.13, 11.45, 12.06], [4.38, 8.68, 13.0], [13.63, 6.02, 2.67], [4.89, 5.78, 8.91], [5.31, 2.7, 2.1], [1.76, 1.01, 12.3], [7.7, 4.39, 10.56], [1.25, 8.32, 5.15], [12.78, 7.48, 9.55], [0.87, 9.68, 11.11]], "S": [[4.99, 4.53, 3.28], [3.98, 8.73, 1.46], [11.23, 13.43, 10.68], [8.03, 13.44, 12.74], [7.14, 9.85, 6.6], [11.11, 13.7, 7.17], [8.99, 12.36, 2.37], [5.89, 3.12, 13.79], [8.5, 4.32, 4.43], [5.28, 4.17, 7.25], [13.75, 2.15, 2.35], [1.43, 12.74, 6.22], [10.51, 7.06, 9.93], [6.03, 10.71, 3.64], [3.36, 1.67, 2.28], [6.68, 2.42, 10.23], [7.67, 6.14, 1.27], [0.57, 1.04, 10.41], [5.03, 12.48, 0.68], [13.82, 5.78, 11.33], [12.32, 2.56, 13.03], [0.33, 8.2, 3.1], [2.13, 6.35, 5.77], [1.87, 5.16, 2.22], [2.62, 11.87, 2.81], [12.78, 5.57, 7.84], [3.19, 9.43, 5.39], [9.13, 8.89, 3.34], [0.8, 13.43, 13.71], [9.97, 10.49, 11.41], [10.36, 1.56, 4.33], [3.81, 0.31, 11.72], [8.7, 12.12, 5.51], [12.99, 8.85, 12.28], [2.13, 8.34, 9.82], [5.83, 11.18, 11.23], [7.54, 9.85, 0.27], [8.56, 4.62, 8.5], [10.72, 10.2, 7.96], [9.1, 4.51, 12.25], [11.15, 13.76, 1.01], [3.53, 1.29, 8.4], [6.64, 1.24, 3.23], [5.11, 7.58, 7.75], [2.04, 3.1, 13.06], [2.88, 4.94, 9.43], [7.73, 1.45, 6.77], [6.31, 7.11, 4.65], [8.04, 12.65, 9.14], [9.77, 7.25, 6.28]], "Se": [[13.61, 9.16, 6.79], [3.28, 6.42, 12.95], [6.18, 6.12, 10.89], [3.29, 11.28, 8.98], [12.32, 12.03, 4.09], [2.44, 10.61, 12.72], [4.86, 12.7, 5.84], [11.49, 3.07, 9.56], [12.46, 5.08, 4.46], [1.03, 2.95, 6.68], [13.55, 11.28, 9.96], [12.09, 6.13, 0.92], [9.47, 2.68, 1.15]]}}, "density": {"method": "The volume that VASP's r²SCAN+rVV10 gave after the learned potential's quench.", "known_error": "It was about 4% under the measured density in 32 chalcogenide glasses and films.", "g_per_cm3": 3.34}, "thermal_conductivity": {"method": "Calculated by the harmonic theory of Allen and Feldman, in r²SCAN+rVV10 without spin, by our plane-wave PAW DFT code. That relaxed the cell's atoms again at its volume, to 0.003 eV/Å, and found its force constants by perturbation theory, at 300 eV and Γ. They were interpolated to 4×4×4 wavevectors, with the long-ranged forces of the Born charges. A mode's diffusivity sums its couplings to the others by the heat flux, and we gave that sum's delta function a Gaussian's standard deviation of 0.56 meV, which is four spacings of the lower half of the modes. The modes have Bose–Einstein statistics, and the structure is frozen at every temperature. Anharmonicity, the long free paths of sound waves, any electrons' heat and a film's interfaces are left out.", "known_error": "It usually reads low, and it failed its check on changes. For about 35 chalcogenide glasses and films at room temperature, it gave a median of about 0.75 of the measured value, and 0.6 to 1.15 for eight in ten. Most bulk selenides read about 0.7, as did Ge₂Sb₂Te₅, the best-measured film, while one laboratory's films and two Te-rich glasses mostly read high. It followed the changes among bulk Ge–Ga–Se glasses, but among like tellurides it did worse than assuming none. Other temperatures are unchecked, and many such glasses soften or crystallise below 600 K.", "at_300_k_w_per_m_k": 0.212, "along_x_y_and_z_at_300_k_w_per_m_k": [0.189, 0.197, 0.249], "by_temperature_w_per_m_k": {"100 K": 0.171, "150 K": 0.191, "200 K": 0.202, "250 K": 0.208, "300 K": 0.212, "400 K": 0.216, "500 K": 0.218, "600 K": 0.219}}, "dielectric_response": {"method": "Perturbation theory in r²SCAN+rVV10 by our DFT code, on one shifted k-point, with the ions' part from the harmonic modes at Γ. One soft mode can dominate that part in a cell.", "known_error": "These weren't checked against measurements, and defect levels in a quenched cell's gap can inflate them. In 99 chalcogenide cells the electronic constant was a median 6% above that of a method in VASP, and the static one 9%.", "electronic_dielectric_constant": 5.78, "static_dielectric_constant": 10.1, "mean_born_charges_e": {"Ge": 2.56, "S": -1.54, "Se": -1.37}}, "run_times": ["r²SCAN+rVV10 relaxation, perturbation theory with a field and Allen–Feldman sums in our DFT code (100 atoms): 678 s on 16 vCPUs (AMD EPYC)."]}